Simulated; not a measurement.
{"formula": "Rb2TlNpSe4", "space_group": "P2/m", "property": "magnetic ground state among collinear orders", "method": {"name": "r²SCAN+rVV10", "program": "dft", "known_error": "On compounds of Ce, Yb and the actinides in our tests, it told rightly whether a magnet has a net moment or is an antiferromagnet in 29 of 41, and gave moments to 30 of 43 that have no magnetic order."}, "notes": ["The moments are spins alone, and a site's is that within a sphere whose radius is about 0.4 of its atom's shortest bond.", "A label such as Se1 counts that element's sites, in the structure's order.", "The values with spin–orbit coupling rest on a further run, with no atom moved and the spins started along c. All the others leave it out. A small change in an actinide's spin doesn't show that the coupling matters little.", "A partly filled 5f shell has several states in r²SCAN, and a calculation can end in one that is up to 0.1 eV per atom above the lowest, with another gap and another ranking of the magnetic orders.", "The moments on neptunium are the spins alone, without the orbital moment, which opposes the spin and is usually as large or larger. The real moments on neptunium, and their order, may be quite different, or they may vanish.", "r²SCAN puts the filled 5f levels of neptunium too high and the empty ones too low, which can close a gap.", "r²SCAN+rVV10 can give a metal moments that are too large, or that the real one lacks, and can choose the wrong order."], "caution": "Some of these results are doubtful; see the notes after them.", "values": {"magnetic_order": "antiferromagnetic", "kind_of_order_is_decided_in_this_method": true, "net_moment_μB_per_formula_unit": 0.0, "site_moments_μB": {"Np": [3.43, -3.43], "Se1": [0.07, -0.07], "Se2": [0.08, -0.08]}, "with_spin_orbit": {"sizes_of_spin_moments_μB": {"Np": 3.22}}, "without_it_on_the_same_k_points": {"sizes_of_spin_moments_μB": {"Np": 3.41}}, "list_of_orders": [{"order": "the ground state's order (spins opposed in none of the Np–Np pairs at 4.23 Å, all at 7.59 Å and all at 8.23 Å)", "energy_meV_per_magnetic_atom": -13.0}, {"order": "spins opposed in none of the Np–Np pairs at 4.23 Å, all at 7.59 Å and none at 8.23 Å", "energy_meV_per_magnetic_atom": -12.6}, {"order": "parallel spins", "energy_meV_per_magnetic_atom": 0}, {"order": "spins opposed in none of the Np–Np pairs at 4.23 Å, none at 7.59 Å and all at 8.23 Å", "energy_meV_per_magnetic_atom": 0.9}, {"order": "spins opposed in all of the Np–Np pairs at 4.23 Å, none at 7.59 Å and none at 8.23 Å", "energy_meV_per_magnetic_atom": 47}]}, "structure": {"cell": {"a": 7.609, "b": 4.227, "c": 8.208, "beta": 107.58}, "sites": [["Rb", "1a", 0, 0, 0], ["Rb", "1e", 0.5, 0.5, 0], ["Tl", "1f", 0, 0.5, 0.5], ["Np", "1g", 0.5, 0, 0.5], ["Se", "2m", 0.2396, 0, 0.6942], ["Se", "2n", 0.278, 0.5, 0.2985]], "relaxed_in": "r²SCAN+rVV10", "starting_structure": "a calculated one from the Alexandria database"}, "ground_state": {"method": "r²SCAN+rVV10", "program": "dft", "energy_above_hull_meV_per_atom": 54}, "notes_on_the_results": {"notes": ["By their coarse meshes of k-points, the list's energies can be several meV off.", "Spins are parallel out to 4.23 Å, and opposed in all of the Np–Np pairs at 7.61 Å and in all at 8.21 Å. The spins form alternating (1 0 −1) layers, 6.4 Å apart.", "This is the lowest state found from eight collinear starts. The list's distances and energies, per Np, are from rougher runs with fewer k-points, on the structure relaxed from parallel spins. With the two compared states relaxed and with the full k-points, this state lies 15.5 meV per Np below parallel spins. The list leaves out further states, from +53 up.", "Spin–orbit coupling takes the ground state's density of states at the Fermi level from 0.24 to 0.30 per eV per atom."]}}